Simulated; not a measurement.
{"formula": "La4PdGa3", "space_group": "Pmm2", "property": "magnetic moments under pressure", "method": {"name": "r²SCAN, from cells of slightly less and more volume with the shape and atoms relaxed, at 0 K", "program": "dft", "known_error": "In our tests of r²SCAN on three strongly magnetic metals, the net moment's fall with pressure was within 12% of the measured one in two of them, but three times too small in YFe₂, and in 29 crystals whose d ln m/d ln V was 1 or more, another meta-GGA found no magnetic order in half, and typically differed by a factor of two in the rest."}, "caution": "The crystal's structure or ground state is in some doubt; see the notes after the results.", "values": {"log_moment_slope_with_log_volume": null, "hydrostatic_bulk_modulus_GPa": 53.4}, "structure": {"cell": {"a": 4.362, "b": 4.56, "c": 10.976}, "sites": [["La", "1a", 0, 0, 0], ["La", "1b", 0, 0.5, 0.4801], ["La", "1c", 0.5, 0, 0.7069], ["La", "1d", 0.5, 0.5, 0.2077], ["Pd", "1a", 0, 0, 0.2742], ["Ga", "1b", 0, 0.5, 0.7803], ["Ga", "1c", 0.5, 0, 0.4124], ["Ga", "1d", 0.5, 0.5, 0.9198]], "relaxed_in": "r²SCAN", "starting_structure": "a calculated one from the Alexandria database"}, "ground_state": {"method": "r²SCAN", "program": "dft", "energy_above_hull_meV_per_atom": 37, "magnetic_order": "ferromagnetic", "kind_of_order_is_decided_in_this_method": false}, "notes_on_the_results": {"notes": ["With 2% less and more volume (steps of 0.02 in ln V), and the shape and atoms relaxed, in the same magnetic order, the pressure changes by +1.10 and −1.04 GPa, which is a bulk modulus of 53.4 GPa. Each 1% of volume changes a by 0.40%, b by 0.31% and c by 0.29%.", "The moments are lost when squeezed, so no slope is given. From the squeezed cell to the stretched one, the integral of the spin density's size is 0.017, 0.052 and 0.064 μB per atom.", "The remaining notes are on the crystal's structure and ground state.", "The magnetic order is undecided, since a rougher run with opposed spins, which are slight within the atomic spheres, ended near or below parallel spins and wasn't followed up. DFT often gives a metal weak moments that the real one lacks, so this one's may not be real."]}, "run_times": {"this_property": ["r²SCAN relaxation in a fixed cell, 10 runs (8 atoms, 432 k-points, spin-polarised): from 90 s (2 steps) to 2.7 min (4 steps) on 16 vCPUs (AMD EPYC), summing to 22 min."]}}